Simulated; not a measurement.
{"formula": "RbFeMo2O8", "space_group": "P-3", "property": "relaxed structure and formation energy", "method": {"name": "r²SCAN+U (U = 2.5 eV on Fe and 2.7 eV on Mo)", "program": "dft", "known_error": "On oxides and halides with a U in our tests, it missed measured formation enthalpies by 0.03 eV per atom and volumes by 1% on average. Its competing phases and elements may have used any of our builds. Put on one zero, their energies agreed within 0.13 meV per atom in nine of ten, but about one magnetic run in fifty ended in another state."}, "notes": ["The hull is built from a list of measured and predicted phases of these elements, in the same method. Most of those were relaxed by a learned potential and then loosely by DFT, which in a few left the potential's cell as it was.", "The energies of the metals with a U, and of O₂, F₂ and Cl₂, each have a shift that is fitted to measured formation enthalpies.", "A label such as O1 counts that element's sites, in the structure's order.", "The formation energy is relative to bcc Rb, Fe's fitted energy, Mo's fitted energy and O₂'s fitted energy.", "Its gap is called direct or indirect in the zone of the magnetic cell, which is twice as large as the crystal's primitive cell and folds its bands.", "In our tests on oxides, the gap in r²SCAN with a U missed measured ones by 0.5 eV on average, and was about as often too wide as too narrow.", "r²SCAN+U can choose the wrong magnetic order, or give one to a crystal that really has none."], "structure": {"cell": {"a": 5.603, "c": 7.579}, "sites": [["Rb", "1a", 0, 0, 0], ["Fe", "1b", 0, 0, 0.5], ["Mo", "2d", "1/3", "2/3", 0.2726], ["O", "2d", "1/3", "2/3", 0.0454], ["O", "6g", 0.1014, 0.3242, 0.3443]], "relaxed_in": "r²SCAN+U (U = 2.5 eV on Fe and 2.7 eV on Mo)", "before_relaxation": {"source": "a calculated one from the Materials Project", "space_group": "P-3", "cell": {"a": 5.719, "c": 7.91}, "sites": [["Rb", "1a", 0, 0, 0], ["Fe", "1b", 0, 0, 0.5], ["Mo", "2d", "1/3", "2/3", 0.2803], ["O", "2d", "1/3", "2/3", 0.0589], ["O", "6g", 0.1128, 0.3228, 0.3492]]}}, "values": {"formation_energy_eV_per_atom": -1.985, "energy_above_hull_meV_per_atom": 0, "band_gap_eV": 2.96, "gap_is_direct": false, "least_direct_gap_eV": 2.99, "density_g_per_cm3": 3.72, "volume_Å3_per_atom": 17.17, "magnetic_order": "antiferromagnetic", "kind_of_order_is_decided_in_this_method": true, "net_moment_μB_per_formula_unit": 0.0, "dimensions_of_bonding": 3, "is_polar": false, "nearest_neighbours_Å": {"Mo–O": 1.72, "Fe–O": 2.0, "Rb–O": 3.07}, "neighbours": {"Rb": "12 O (6 at 3.07 and 6 at 3.25 Å) [distorted RbO₁₂ cuboctahedron]", "Fe": "6 O at 2.00 Å [FeO₆ octahedron]", "Mo": "4 O (1 at 1.72 and 3 at 1.78 Å) [MoO₄ tetrahedron]", "O1": "1 Mo at 1.72 Å and 3 Rb at 3.25 Å", "O2": "1 Mo at 1.78 Å, 1 Fe at 2.00 Å (Mo–O–Fe 152°) and 1 Rb at 3.07 Å"}, "shortest_distances_of_other_pairs_Å": {"Fe–Mo": 3.67, "Rb–Fe": 3.79, "Rb–Mo": 3.84}, "lowest_mixture_of_other_formulas": [{"formula": "Rb2Mo3O10", "space_group": "C2/c", "share_of_atoms": 0.625, "formation_energy_eV_per_atom": -2.081, "structure_is_from": "the Materials Project"}, {"formula": "Fe2Mo3O12", "space_group": "Pbcn", "share_of_atoms": 0.236, "formation_energy_eV_per_atom": -1.854, "structure_is_from": "the Materials Project"}, {"formula": "Fe2O3", "space_group": "R-3c", "share_of_atoms": 0.139, "formation_energy_eV_per_atom": -1.703, "structure_is_from": "the Materials Project"}], "energy_above_that_mixture_meV_per_atom": -10}, "measured": ["The measured magnetic order is antiferromagnetic, in a chiral 120° pattern, at low temperature (quoted by Amuneke et al., Chemistry of Materials, 2014).", "The measured ordered moment of its Fe atoms is 3.9 μB (quoted by Amuneke et al., Chemistry of Materials, 2014).", "The measured Néel temperature is 3.8 K (quoted by Amuneke et al., Chemistry of Materials, 2014).", "The measured direction of the moments is in the basal plane (quoted by Lee et al., Physical Review B, 2014).", "A real order can be non-collinear, or repeat over a longer distance than any of the few arrangements that are calculated.", "An ordered moment that is measured by neutrons includes the orbital part, and in an antiferromagnet is lowered by zero-point fluctuations of the spins, while a calculated one is the spin within a sphere."], "notes_on_the_results": {"notes": ["DFT reaches this structure both by itself and after a learned potential has taken the relaxation's first steps. No distortion of lower symmetry was looked for, except any that an order of spins or orbitals brings, so the crystal may be unstable against one.", "Through its 6 O, Fe shares corners with 6 Mo. Through its 4 O, Mo shares corners with 3 Fe. That count leaves out Rb.", "Another structure of this formula, one from the Materials Project in space group P-3m1, lies 1 meV per atom above the crystal, which counts as a tie, and its volume is about 2% larger.", "Occupations of the d shells' natural orbitals, out of 1 for each spin, with U = 2.5 eV on Fe and 2.7 eV on Mo: Fe, majority 0.99 × 3, 0.98 × 2 and minority 0.23 × 2, 0.09, 0.08 × 2; Mo, 0.41 × 2, 0.40, 0.39, 0.38 in both spins."]}, "run_times": {"relaxation_and_ground_state": ["The learned potential PET-OMat, first guess at the structure, which DFT may not use (12 atoms): 11 s on 4 vCPUs (AMD EPYC).", "r²SCAN+U single point, 5 runs (spin-polarised): from 7 s (12 atoms, 48 k-points, light settings) to 14 s (24 atoms, 32 k-points, light settings) on 4 vCPUs (AMD EPYC), summing to 51 s.", "r²SCAN+U single point, 4 runs (spin-polarised): from 9 s (24 atoms, 24 k-points, light settings) to 28 s (24 atoms, 96 k-points) on 16 vCPUs (AMD EPYC), summing to 64 s.", "r²SCAN+U relaxation (12 atoms, 48 k-points, spin-polarised, 10 steps): 17 s on 16 vCPUs (AMD EPYC).", "r²SCAN+U relaxation (12 atoms, 24 k-points, spin-polarised, 7 steps): 20 s on 4 vCPUs (AMD EPYC).", "r²SCAN+U single point, 2 runs (12 atoms, 48 k-points): 5 s (light settings) and 24 s (spin-polarised) on 4 vCPUs (AMD EPYC).", "r²SCAN+U single point with band energies, 2 runs (24 atoms, 96 k-points, spin-polarised): 31 s (bands at 68 k-points) and 47 s (bands at 124 k-points) on 16 vCPUs (AMD EPYC).", "Together these used 50 vCPU-minutes."]}}